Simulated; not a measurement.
{"formula": "BiAl2Se4", "space_group": "P4/nnc", "property": "band gap under pressure", "method": {"name": "r²SCAN+rVV10, from cells of slightly less and more volume with the shape and atoms relaxed, at 0 K", "program": "dft", "known_error": "In our tests of r²SCAN on nine mostly stiff crystals without moments, the gap's dE/d ln V was on average 1.0 eV from the measured one and its dE/dP 7 meV per GPa, though a soft crystal's error per GPa can be many times that."}, "notes": ["The slopes leave out spin–orbit coupling, which can change them.", "The remaining notes are on the crystal's structure and ground state.", "Without spin–orbit coupling, the gap in r²SCAN+rVV10 of a compound of Pb, Bi or Po can be far wider than the real one, as it is in PbTe and Bi₂Te₃.", "With spin–orbit coupling a gap in r²SCAN+rVV10 is usually too narrow, so it needn't be nearer the real one than the gap without."], "caution": "Some of these results are doubtful; see the notes after them.", "structure": {"origin_choice": 2, "cell": {"a": 7.793, "c": 12.445}, "sites": [["Bi", "4e", 0.25, 0.25, 0.1235], ["Al", "4c", 0.25, 0.75, 0.75], ["Al", "4d", 0.25, 0.75, 0], ["Se", "16k", 0.0785, 0.5893, 0.1253]], "relaxed_in": "r²SCAN+rVV10", "starting_structure": "a calculated one from the Materials Project"}, "values": {"gap_slope_with_pressure_meV_per_GPa": null, "gap_slope_with_log_volume_eV": null, "least_direct_gap_slope_with_log_volume_eV": -0.02, "hydrostatic_bulk_modulus_GPa": 24.8}, "ground_state": {"method": "r²SCAN+rVV10", "program": "dft", "energy_above_hull_meV_per_atom": 0, "band_gap_eV": 2.67, "band_gap_with_spin_orbit_eV": 1.8, "magnetic_order": "none"}, "notes_on_the_results": {"notes": ["With 2% less and more volume (steps of 0.02 in ln V), and the shape and atoms relaxed, the pressure changes by +0.52 and −0.47 GPa, which is a bulk modulus of 24.8 GPa. Each 1% of volume changes a by 0.42% and c by 0.16%.", "The r²SCAN+rVV10 gap changes by −1 meV when squeezed and by −29 meV when stretched. Those make no single slope, as the top of the valence bands moves to another k-point when squeezed. The squeezed side alone gives a dE/d ln V of 0.04 eV and the stretched side −1.45, and neither counts as a result.", "The least direct gap changes by −1 meV when squeezed and by −2 meV when stretched, so its dE/d ln V is −0.02 eV and its dE/dP is 0.9 meV per GPa. The two sides differ, so that slope is rough.", "A slope of under 1 eV in the volume is within the method's error, so even its sign is unsure.", "The remaining notes are on the crystal's structure and ground state.", "The ground state's band edges weren't searched for again with spin–orbit coupling, so its gap with that may be too wide."]}, "run_times": {"this_property": ["r²SCAN+rVV10 relaxation in a fixed cell, 5 runs (28 atoms, 75 k-points): from 19 s (1 step) to 56 s (4 steps) on 16 vCPUs (AMD EPYC), summing to 2.7 min.", "r²SCAN+rVV10 single point with band energies, 3 runs (28 atoms, 18 k-points, bands at 26 k-points): 15 to 22 s each on 16 vCPUs (AMD EPYC), summing to 56 s.", "Together these used 58 vCPU-minutes."]}}